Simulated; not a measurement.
{"formula": "V2RhGe", "space_group": "P2_1/m", "property": "plasma frequency and Fermi velocity", "method": {"name": "r²SCAN", "program": "The DFT code and BoltzTraP2 26.3.1", "known_error": "In our tests on 28 metals, its plasma frequencies missed the measured ones by 13% in the median and were mostly too high, most of all in the magnets Fe and FeSn, at 1.7 and 2.6 times the measured."}, "notes": ["BoltzTraP2 interpolated the bands from 1386 irreducible k-points. The sums over the Fermi surface are at 300 K, without spin–orbit coupling. The plasma frequency is Drude's, unscreened. All electrons are taken to have one mean free path λ, which isn't calculated. Correlations that make electrons heavier are left out.", "These are the figures of the magnetic order that is given, and can change much with that order.", "The remaining notes are on the crystal's structure and ground state.", "r²SCAN can give a metal moments that are too large, or that the real one lacks, and can choose the wrong order."], "values": {"plasma_frequency_eV": 3.21, "rms_fermi_velocity_1e5_m_per_s": 2.69, "resistivity_times_mean_free_path_1e-16_ohm_m2": 14.5, "lowest_plasma_frequency_eV": 2.77, "highest_plasma_frequency_eV": 3.63, "resistivity_times_mean_free_path_along_best_axis_1e-16_ohm_m2": 12.6, "resistivity_times_mean_free_path_along_worst_axis_1e-16_ohm_m2": 18.0, "spin_polarisation_of_current_percent": -26}, "structure": {"cell": {"a": 5.188, "b": 4.329, "c": 5.301, "beta": 113.08}, "sites": [["V", "2e", 0.1356, 0.25, 0.3591], ["V", "2e", 0.6354, 0.25, 0.3539], ["Rh", "2e", 0.1584, 0.25, 0.8597], ["Ge", "2e", 0.6557, 0.25, 0.8469]], "relaxed_in": "r²SCAN", "starting_structure": "a calculated one from the Alexandria database"}, "ground_state": {"method": "r²SCAN", "program": "dft", "energy_above_hull_meV_per_atom": 49, "magnetic_order": "ferrimagnetic"}, "notes_on_the_results": {"notes": ["The plasma frequency is 3.63 eV at 10° from [10−1], 3.16 along b and 2.77 at 8° from [101], with a root mean square of 3.21.", "The resistivity times λ is 12.6 × 10⁻¹⁶ Ω m² at 7° from [10−1], 13.8 along b and 18.0 at 6° from [101], with a harmonic mean of 14.5.", "The mean plasma frequency is 1.95 eV for the majority spin and 2.54 eV for the minority spin, which add in squares. In these sums the two spins have 0.20 and 0.54 states per eV and atom, with root-mean-square velocities of 3.14 and 2.50 × 10⁵ m/s. With one relaxation time, the current's spin polarisation is 26%, in favour of the minority spin."]}, "run_times": {"this_property": ["r²SCAN single point with band energies, 6 runs (8 atoms, 768 k-points, spin-polarised): from 21 s (bands at 203 k-points) to 32 s (bands at 553 k-points) on 16 vCPUs (AMD EPYC), summing to 2.6 min.", "BoltzTraP2, band interpolation and Boltzmann transport, 3 runs (8 atoms, 14 bands): from 6 s (203 irreducible k-points) to 12 s (1,386 irreducible k-points) on 4 vCPUs (Intel Xeon), summing to 24 s.", "Together these used 43 vCPU-minutes."]}}